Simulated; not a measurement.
{"material": "amorphous SiO₂/largely crystalline HfO₂ with an oxide layer of Li, at 3.6×10¹⁴ cations/cm²", "family": "thinner and thicker dipole layers between amorphous silica and largely crystalline hafnia", "design": {"dopant": "Li", "codopant": null, "share": 50, "cations": 4}, "added_cations_1e14_per_cm2": {"Li": 3.63}, "method": "Learned potentials made this structure. NEP89 quenched the two films, and PET-MAD relaxed them, and then, with every mass set to 25 u, melted the middle of the stack at 5000 K, held it at 3200 K for 4.5 ps, cooled it to 1400 K in 9 ps and then to 100 K, and relaxed it. r²SCAN at 500 eV (PAW, Γ point, dipole correction) then relaxed it for up to 12 steps, towards 0.12 eV/Å. Atoms tagged 0 stayed where the potentials put them, and those tagged 2 moved as one body. The undoped stacks' and crystalline oxides' values were calculated beforehand in the DFT code, with the same PAW files. A threshold shift is the vacuum step of a blank, which is the same stack with a layer of HfO₂, less this stack's. The blank's layer has as many cations as this one. What HSE06 adds to the blank is taken from a blank with eight. No cell was tested for whether bonds still join the silica to the hafnia.", "check_against_measurements": "At this dose the method failed its check. With La, Al and Y, mean shifts from the blank were 0.165 V off, where predicting no shift gives 0.166, though the three came out in the measured order. From the stack with no layer, which wasn't the check's zero, they were 0.05 V off. The measured values were interpolated or scaled from other doses, and the other elements and quantities are unchecked at this one. No measured shift was compared for Li.", "limits": "There is no silicon channel, gate metal or fixed charge, and the layer was put at the interface by hand. The potentials have no explicit long-range electrostatics. PET-MAD's energies favour large dipoles more than r²SCAN's do, so it probably exaggerates differences between layers. The slab's free faces can set its gap. The melt's height is fixed by an assumed volume for each oxide, which the added thickness mostly repeats.", "note": "This is one small glass. Its step scatters from glass to glass by 0.6 to 1.2 V, depending on the layer, so only the mean of many is a prediction. A state's shares are as the DFT code divides it among the atoms, and another division would give other shares.", "zero_of_the_shifts": "The blank only adds HfO₂ to HfO₂, which should shift nothing, yet its vacuum step lies 0.21 ± 0.05 V from that of the stack with no layer, for an unknown cause. So the zero of these shifts is unsure by about that much, and those from the blank were mostly more negative than the measured ones.", "threshold_shift_of_all_cells_V": {"mean": -0.721, "standard_error": 0.085, "cells": 127, "mean_from_the_stack_with_no_layer": -0.509}, "r2SCAN": {"vacuum_step_hafnia_less_silica_eV": 0.344, "slab_gap_eV": 3.748, "highest_filled_state_shares": {"Si": 0.0, "O": 0.96, "Hf": 0.04, "Li": 0.0}, "lowest_empty_state_shares": {"Si": 0.24, "O": 0.66, "Hf": 0.06, "Li": 0.04}, "threshold_shift_V": -1.525, "largest_force_left_eV_per_angstrom": 0.106, "dopants": {"Li": {"effective_coordination_number": 2.79, "oxygen_bond_angstrom": 1.921, "share_of_its_oxygens_on_Si": 1.0, "share_of_its_oxygens_on_Hf": 0.56}}, "Si_O_Si_bridges": 40, "oxygens_on_one_Si": 16, "O_O_bonds": 0}, "structure_from_the_learned_potentials": {"cell_angstrom": [10.5, 10.5, 27.0], "elements": "Si O O O O O O O O O Si Si O Si O O O O O Si O O Si Si Si O O Si O O O O O Si Si Si Si O O O Si O Si O O Si O Si O O O O O O O Si Si O O Si O Si Si O O Si O O O O O Si Hf Hf O Hf Hf O O O Hf O Hf O O O O O O O O O O O Hf Hf O O O O O O O O O O O Hf O O O Hf O Hf Hf O Hf O O Hf O Hf Hf O O Hf O O Hf O O Hf Hf O Hf O O O Hf O Hf O O Hf Li Li Li O O Li", "tags": "010010000000111110100001100110100011110101010110101010110010011000011110111212122212222222211122112221121221121212111212122211122111212111121221111111", "positions_angstrom": [[1.001, 0.464, 6.345], [10.31, 1.062, 14.68], [0.733, 9.462, 5.719], [10.414, 1.648, 6.004], [1.944, 9.349, 15.491], [9.079, 9.995, 8.682], [3.467, 5.588, 7.558], [7.79, 6.24, 5.357], [2.524, 7.428, 5.732], [0.857, 7.606, 7.67], [3.625, 1.691, 6.809], [9.263, 5.832, 5.94], [10.461, 4.151, 14.33], [5.734, 8.46, 10.788], [8.621, 2.671, 13.269], [5.47, 4.699, 16.145], [2.713, 5.878, 11.69], [1.061, 4.887, 7.907], [2.173, 8.374, 13.066], [0.24, 6.236, 8.3], [2.949, 3.075, 7.296], [9.174, 3.035, 8.037], [0.988, 7.881, 6.068], [7.999, 3.067, 11.795], [2.682, 4.327, 11.421], [4.939, 6.402, 5.409], [7.831, 2.153, 5.979], [0.446, 0.229, 11.527], [10.282, 6.178, 9.908], [4.55, 7.909, 7.489], [4.89, 1.634, 10.463], [6.599, 3.22, 8.037], [0.977, 0.293, 7.951], [2.572, 4.368, 8.17], [8.832, 3.946, 14.276], [0.049, 10.471, 9.201], [8.86, 5.63, 10.615], [7.234, 9.108, 10.538], [10.41, 6.859, 5.347], [4.662, 9.583, 10.209], [3.802, 6.824, 6.524], [0.141, 1.282, 10.223], [9.294, 2.764, 6.413], [8.029, 2.388, 10.308], [5.089, 1.95, 6.141], [4.987, 2.283, 11.962], [2.63, 4.023, 9.756], [7.906, 3.385, 9.014], [1.418, 3.496, 12.057], [3.947, 0.714, 8.042], [7.906, 5.269, 14.089], [9.305, 6.053, 7.564], [0.682, 9.501, 10.4], [6.349, 5.993, 7.519], [9.543, 0.068, 12.234], [5.519, 0.819, 14.643], [7.565, 9.588, 9.013], [6.233, 4.165, 5.582], [9.118, 4.288, 11.558], [6.339, 5.727, 5.912], [6.504, 0.295, 8.787], [4.963, 0.457, 9.336], [2.072, 7.947, 14.625], [2.498, 0.951, 5.897], [7.126, 8.416, 7.994], [6.422, 2.822, 6.45], [9.533, 4.225, 5.688], [7.912, 4.918, 9.5], [5.607, 7.175, 9.795], [9.285, 9.573, 15.898], [6.424, 3.075, 12.131], [5.906, 7.376, 8.224], [2.093, 2.985, 17.442], [8.85, 2.726, 17.666], [0.1, 4.319, 17.84], [8.898, 7.107, 21.224], [5.718, 8.514, 16.769], [1.894, 8.362, 19.64], [4.726, 1.143, 13.138], [1.898, 0.387, 19.834], [3.647, 9.774, 20.123], [5.397, 8.362, 19.642], [7.292, 5.614, 16.419], [0.15, 5.958, 21.647], [3.647, 3.151, 21.594], [8.897, 5.635, 19.838], [0.147, 8.397, 21.596], [5.395, 3.111, 19.638], [7.143, 3.15, 21.594], [7.146, 8.4, 21.599], [3.648, 0.711, 21.648], [4.174, 7.488, 17.359], [3.659, 1.836, 17.701], [5.335, 2.119, 15.532], [3.647, 4.522, 20.123], [0.147, 9.772, 20.126], [0.046, 9.437, 18.014], [0.835, 7.0, 15.097], [0.148, 3.149, 21.592], [7.146, 0.71, 21.653], [1.898, 3.112, 19.638], [9.194, 6.551, 16.615], [6.362, 7.217, 15.235], [3.648, 5.96, 21.65], [7.29, 4.32, 18.004], [8.896, 8.362, 19.642], [5.399, 0.386, 19.834], [8.764, 10.316, 14.044], [5.113, 9.934, 15.401], [5.396, 5.636, 19.835], [5.55, 7.942, 12.302], [7.147, 9.772, 20.128], [8.094, 6.642, 11.539], [1.899, 7.107, 21.222], [5.403, 2.837, 17.409], [8.43, 8.428, 13.634], [7.172, 7.109, 13.305], [8.896, 0.386, 19.839], [7.173, 9.547, 17.849], [5.398, 1.857, 21.222], [7.03, 7.108, 17.658], [8.897, 1.858, 21.223], [5.396, 7.107, 21.224], [7.145, 5.961, 21.648], [2.072, 2.198, 15.443], [0.552, 10.485, 16.372], [7.171, 1.797, 17.578], [0.148, 0.71, 21.649], [1.898, 1.859, 21.221], [0.214, 1.726, 17.43], [7.041, 0.625, 14.132], [1.11, 2.352, 13.813], [7.146, 4.523, 20.123], [8.59, 3.765, 15.877], [0.148, 4.523, 20.122], [3.388, 6.965, 14.822], [3.95, 3.502, 12.05], [3.688, 4.37, 18.006], [8.795, 8.376, 17.561], [1.9, 5.637, 19.832], [0.228, 5.377, 16.027], [3.643, 8.401, 21.593], [8.896, 3.112, 19.64], [3.841, 5.804, 16.442], [2.983, 10.095, 13.142], [0.441, 3.124, 10.485], [1.533, 7.336, 11.655], [1.598, 0.775, 12.504], [2.108, 4.754, 16.172], [3.692, 7.019, 12.848]]}, "structure_after_r2SCAN": {"cell_angstrom": [10.5, 10.5, 27.0], "elements": "Si O O O O O O O O O Si Si O Si O O O O O Si O O Si Si Si O O Si O O O O O Si Si Si Si O O O Si O Si O O Si O Si O O O O O O O Si Si O O Si O Si Si O O Si O O O O O Si Hf Hf O Hf Hf O O O Hf O Hf O O O O O O O O O O O Hf Hf O O O O O O O O O O O Hf O O O Hf O Hf Hf O Hf O O Hf O Hf Hf O O Hf O O Hf O O Hf Hf O Hf O O O Hf O Hf O O Hf Li Li Li O O Li", "tags": "010010000000111110100001100110100011110101010110101010110010011000011110111212122212222222211122112221121221121212111212122211122111212111121221111111", "positions_angstrom": [[1.001, 0.464, 6.345], [10.462, 1.411, 14.488], [0.733, 9.462, 5.719], [10.414, 1.648, 6.004], [2.207, 9.639, 15.155], [9.079, 9.995, 8.682], [3.467, 5.588, 7.558], [7.79, 6.24, 5.357], [2.524, 7.428, 5.732], [0.857, 7.606, 7.67], [3.625, 1.691, 6.809], [9.263, 5.832, 5.94], [10.688, 4.346, 14.082], [5.746, 8.498, 10.779], [8.543, 2.868, 13.326], [5.832, 4.967, 15.922], [2.833, 5.95, 11.585], [1.061, 4.887, 7.907], [2.375, 8.543, 12.82], [0.24, 6.236, 8.3], [2.949, 3.075, 7.296], [9.174, 3.035, 8.037], [0.988, 7.881, 6.068], [7.944, 3.16, 11.824], [2.702, 4.399, 11.352], [4.939, 6.402, 5.409], [7.831, 2.153, 5.979], [0.553, 0.411, 11.455], [10.292, 6.184, 9.891], [4.55, 7.909, 7.489], [4.863, 1.663, 10.455], [6.599, 3.22, 8.037], [0.977, 0.293, 7.951], [2.572, 4.368, 8.17], [9.051, 4.216, 14.114], [0.039, 10.511, 9.195], [8.837, 5.693, 10.586], [7.241, 9.15, 10.536], [10.41, 6.859, 5.347], [4.663, 9.601, 10.197], [3.802, 6.824, 6.524], [0.204, 1.387, 10.106], [9.294, 2.764, 6.413], [8.04, 2.444, 10.344], [5.089, 1.95, 6.141], [4.952, 2.311, 11.963], [2.74, 4.038, 9.72], [7.906, 3.385, 9.014], [1.353, 3.654, 11.863], [3.947, 0.714, 8.042], [8.159, 5.573, 13.974], [9.305, 6.053, 7.564], [0.706, 9.6, 10.406], [6.349, 5.993, 7.519], [9.636, 0.366, 12.147], [5.652, 0.953, 14.613], [7.565, 9.588, 9.013], [6.233, 4.165, 5.582], [9.047, 4.398, 11.59], [6.339, 5.727, 5.912], [6.504, 0.295, 8.787], [4.962, 0.475, 9.341], [2.321, 8.179, 14.396], [2.498, 0.951, 5.897], [7.126, 8.416, 7.994], [6.422, 2.822, 6.45], [9.533, 4.225, 5.688], [7.924, 4.929, 9.473], [5.611, 7.203, 9.795], [9.639, 9.861, 15.692], [6.356, 3.157, 12.08], [5.906, 7.376, 8.224], [2.438, 3.251, 17.266], [9.194, 3.028, 17.482], [0.504, 4.671, 17.641], [9.283, 7.505, 20.988], [6.002, 8.746, 16.874], [2.279, 8.76, 19.404], [4.735, 1.176, 13.143], [2.282, 0.785, 19.599], [4.032, 10.172, 19.888], [5.782, 8.76, 19.406], [7.642, 5.947, 16.28], [0.535, 6.356, 21.412], [4.032, 3.549, 21.359], [9.282, 6.033, 19.602], [0.532, 8.795, 21.361], [5.78, 3.509, 19.402], [7.528, 3.548, 21.358], [7.531, 8.798, 21.363], [4.033, 1.109, 21.412], [4.455, 7.6, 17.23], [4.031, 2.156, 17.533], [5.619, 2.362, 15.34], [4.032, 4.92, 19.888], [0.532, 10.17, 19.89], [0.44, 9.808, 17.764], [1.12, 7.22, 14.899], [0.532, 3.547, 21.357], [7.531, 1.108, 21.417], [2.282, 3.51, 19.403], [9.549, 6.844, 16.43], [6.62, 7.531, 15.185], [4.033, 6.358, 21.415], [7.621, 4.632, 17.805], [9.281, 8.76, 19.406], [5.784, 0.784, 19.598], [8.906, 10.557, 13.952], [5.297, 10.174, 15.544], [5.781, 6.034, 19.599], [5.616, 8.022, 12.298], [7.531, 10.171, 19.892], [8.099, 6.788, 11.422], [2.283, 7.505, 20.986], [5.764, 3.164, 17.2], [8.651, 8.673, 13.457], [7.346, 7.368, 13.259], [9.281, 0.784, 19.603], [7.581, 9.876, 17.673], [5.782, 2.256, 20.986], [7.424, 7.414, 17.566], [9.282, 2.256, 20.988], [5.781, 7.506, 20.988], [7.53, 6.359, 21.412], [2.277, 2.155, 15.345], [0.906, 10.857, 16.121], [7.525, 2.113, 17.325], [0.532, 1.108, 21.413], [2.283, 2.257, 20.986], [0.521, 2.055, 17.271], [7.087, 0.634, 13.929], [1.357, 2.554, 13.695], [7.53, 4.921, 19.887], [8.976, 4.15, 15.747], [0.533, 4.921, 19.887], [3.658, 7.238, 14.606], [3.832, 3.462, 12.116], [3.994, 4.69, 17.76], [9.191, 8.698, 17.357], [2.285, 6.035, 19.596], [0.526, 5.585, 15.806], [4.028, 8.799, 21.358], [9.281, 3.51, 19.404], [4.154, 6.018, 16.164], [3.102, 10.299, 13.123], [0.424, 3.222, 10.334], [1.678, 7.468, 11.509], [1.742, 0.959, 12.374], [2.427, 4.868, 15.811], [3.844, 7.142, 12.681]]}, "run_times": ["melt and quench of 2 cells with the learned potential PET-MAD, 64 runs (150 atoms): 2,123 to 4,184 s each on 4 vCPUs (AMD EPYC, Intel Xeon).", "r²SCAN relaxation, 127 runs (150 atoms): 63 to 584 s each on 16 vCPUs (AMD EPYC, Intel Xeon).", "HSE06 single point, 4 runs (150 atoms): 293 to 664 s each on 16 vCPUs (AMD EPYC)."]}